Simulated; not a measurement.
{"formula": "Sr2MnAlO6", "space_group": "Fm-3m", "property": "relaxed structure and formation energy", "method": {"name": "r²SCAN+U (U = 1.7 eV on Mn)", "program": "dft", "known_error": "On oxides and halides with a U in our tests, it missed measured formation enthalpies by 0.03 eV per atom and volumes by 1% on average. Its competing phases and elements may have used any of our builds. Put on one zero, their energies agreed within 0.13 meV per atom in nine of ten, but about one magnetic run in fifty ended in another state."}, "notes": ["A learned potential took the relaxation's first steps, and DFT finished it. No distortion of lower symmetry was looked for, except any that an order of spins or orbitals brings, so the crystal may be unstable against one.", "The hull is built from a list of measured and predicted phases of these elements, in the same method. Most of those were relaxed by a learned potential and then loosely by DFT, which in a few left the potential's cell as it was.", "The energies of the metals with a U, and of O₂, F₂ and Cl₂, each have a shift that is fitted to measured formation enthalpies.", "The states at the Fermi level are averaged over about 0.1 eV.", "The formation energy is relative to fcc Sr (ferromagnetic in r²SCAN, unlike the real metal; the moments lower that metal by about 8 meV per Sr atom), Mn's fitted energy, fcc Al and O₂'s fitted energy.", "Our list of phases has no other structure of this formula, so none was compared.", "r²SCAN+U can choose the wrong magnetic order, or give one to a crystal that really has none."], "caution": "Some of these results are doubtful; see the notes after them.", "structure": {"cell": {"a": 7.601}, "sites": [["Sr", "8c", 0.25, 0.25, 0.25], ["Mn", "4a", 0, 0, 0], ["Al", "4b", 0.5, 0.5, 0.5], ["O", "24e", 0.2496, 0, 0]], "relaxed_in": "r²SCAN+U (U = 1.7 eV on Mn)", "before_relaxation": {"source": "a calculated one from the Alexandria database", "space_group": "Fm-3m", "cell": {"a": 7.695}, "sites": [["Sr", "8c", 0.25, 0.25, 0.25], ["Mn", "4a", 0, 0, 0], ["Al", "4b", 0.5, 0.5, 0.5], ["O", "24e", 0.2506, 0, 0]]}}, "values": {"formation_energy_eV_per_atom": -2.754, "energy_above_hull_meV_per_atom": 43, "band_gap_eV": 0.0, "states_at_fermi_level_per_eV_per_atom": 0.24, "unenhanced_sommerfeld_coefficient_mJ_per_K2_per_mol_of_atoms": 0.56, "density_g_per_cm3": 5.34, "volume_Å3_per_atom": 10.98, "magnetic_order": "ferromagnetic", "kind_of_order_is_decided_in_this_method": true, "net_moment_μB_per_formula_unit": 4.0, "dimensions_of_bonding": 3, "is_polar": false, "nearest_neighbours_Å": {"Al–O": 1.9, "Mn–O": 1.9, "Sr–O": 2.69}, "neighbours": {"Sr": "12 O at 2.69 Å [SrO₁₂ cuboctahedron]", "Mn": "6 O at 1.90 Å [MnO₆ octahedron]", "Al": "6 O at 1.90 Å [AlO₆ octahedron]", "O": "1 Mn at 1.90 Å, 1 Al at 1.90 Å (Mn–O–Al 180°) and 4 Sr at 2.69 Å"}, "shortest_distances_of_other_pairs_Å": {"Sr–Mn": 3.29, "Sr–Al": 3.29, "Sr–Sr": 3.8, "Mn–Al": 3.8}, "lowest_mixture_of_other_formulas": [{"formula": "SrMnO3", "space_group": "C222_1", "share_of_atoms": 0.5, "formation_energy_eV_per_atom": -2.551, "structure_is_from": "the Materials Project"}, {"formula": "SrAl2O4", "space_group": "P2_1", "share_of_atoms": 0.35, "formation_energy_eV_per_atom": -3.408, "structure_is_from": "the Materials Project"}, {"formula": "SrO2", "space_group": "C2/c", "share_of_atoms": 0.15, "formation_energy_eV_per_atom": -2.196, "structure_is_from": "OQMD"}], "energy_above_that_mixture_meV_per_atom": 43}, "notes_on_the_results": {"notes": ["Through its 12 O, Sr shares faces with 6 Sr, 4 Mn and 4 Al, and corners with 12 Sr. Through its 6 O, Mn shares faces with 8 Sr, and corners with 6 Al. Through its 6 O, Al shares faces with 8 Sr, and corners with 6 Mn.", "The SrO₂ in the mixture lies 9 meV per atom below a measured form, which is in space group I4/mmm (COD 1010114).", "The Mn ions lie on a symmetry axis and, by a rough count from the net moment, may have their d level partly filled. Uniform strains that split it led to no clearly lower state, but no run started from a Jahn–Teller distortion that alternates from ion to ion. So r²SCAN+U could have missed a gap that needs such a distortion, or an order of the orbitals or charges.", "Occupations of the d shells' natural orbitals, out of 1 for each spin, with U = 1.7 eV on Mn: Mn, majority 0.99 × 3, 0.44 × 2 and minority 0.32 × 2, 0.16 × 3.", "The electrons with a U may settle in several states, and this is the lowest that a search found in this cell.", "Its electrons could fill whole bands, but these overlap the next by at least 0.70 eV.", "The crystal comes out as a metal with its U, which suits insulators: a U favours moments, and an order of charges or orbitals that would open a gap can be missed."]}, "run_times": {"relaxation_and_ground_state": ["The learned potential PET-OMat, first guess at the structure, which DFT may not use (10 atoms): 9 s on 4 vCPUs (AMD EPYC).", "r²SCAN+U single point, 25 runs (spin-polarised): from 6 s (10 atoms, 4×4×4 k-mesh, light settings) to 14 s (10 atoms, 1,024 k-points) on 4 vCPUs (AMD EPYC), summing to 4.3 min.", "r²SCAN+U single point, 3 runs (spin-polarised): from 12 s (20 atoms, 392 k-points) to 24 s (40 atoms, 256 k-points) on 16 vCPUs (AMD EPYC), summing to 56 s.", "r²SCAN+U search for the lowest filling of the orbitals, 2 runs (10 atoms, 3×3×3 k-mesh, spin-polarised, light settings): 5 s each on 4 vCPUs (AMD EPYC).", "r²SCAN+U relaxation, 2 runs (spin-polarised): 5 s (10 atoms, 7×7×7 k-mesh, 5 steps) and 32 s (40 atoms, 98 k-points, 4 steps) on 16 vCPUs (AMD EPYC).", "r²SCAN+U single point (10 atoms, 6×6×6 k-mesh, light settings): 5 s on 4 vCPUs (AMD EPYC).", "r²SCAN+U single point with band energies, 2 runs (10 atoms, 1,024 k-points, spin-polarised): 12 s (bands at 72 k-points) and 16 s (bands at 232 k-points) on 16 vCPUs (AMD EPYC).", "r²SCAN+U single point with band energies, 4 runs (10 atoms, 1,024 k-points, spin-polarised): from 16 s (bands at 15 k-points) to 19 s (bands at 29 k-points) on 4 vCPUs (AMD EPYC), summing to 68 s.", "Together these used 56 vCPU-minutes."]}}